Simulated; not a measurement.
{"formula": "Y3Sc3In2", "space_group": "Pmmm", "property": "electric field gradients and quadrupole couplings", "method": {"name": "r²SCAN", "program": "dft", "known_error": "In our tests on 74 crystals, none a known magnet or with a U, 83 quadrupole couplings lay typically 10% from the measured ones, but small ones can be far off, and in four salts with nearly degenerate d orbitals Fe's Mössbauer splittings were mostly 1.6 to 3 times too large."}, "notes": ["The gradients are for atoms at rest. Vzz is the tensor's principal value of largest size. A coupling is the size of eQVzz/h, for the isotope's tabulated quadrupole moment Q (Stone, IAEA, INDC(NDS)-0833, 2021). A site's number counts its element's sites in the structure's order.", "Spin–orbit coupling is left out, which can move the gradients at and beside In. In our tests it moved some heavy elements' by next to nothing, and Bi's in Bi₂Se₃ by over half.", "The gradients are those of the magnetic state, whose order, uneven filling of the orbitals or slight distortion can give a site a gradient or an asymmetry that the structure's symmetry forbids. Where it makes a site's atoms differ, the largest is given. An NQR line leaves out the hyperfine field of that order, which would split it.", "The remaining notes are on the crystal's structure and ground state.", "r²SCAN can give a metal moments that are too large, or that the real one lacks, and can choose the wrong order."], "caution": "Some of these results are doubtful; see the notes after them.", "structure": {"cell": {"a": 4.739, "b": 4.725, "c": 9.321}, "sites": [["Y", "1a", 0, 0, 0], ["Y", "1c", 0, 0, 0.5], ["Y", "1f", 0.5, 0.5, 0], ["Sc", "1h", 0.5, 0.5, 0.5], ["Sc", "2s", 0.5, 0, 0.2581], ["In", "2r", 0, 0.5, 0.2543]], "relaxed_in": "r²SCAN", "starting_structure": "a calculated one from the Alexandria database"}, "values": {"sites": {"Y1": {"Vzz_1e21_V_per_m2": -2.28, "asymmetry": 0.72}, "Y2": {"Vzz_1e21_V_per_m2": -0.93, "asymmetry": 0.8}, "Y3": {"Vzz_1e21_V_per_m2": -1.31, "asymmetry": 0.92}, "Sc1": {"Vzz_1e21_V_per_m2": -1.62, "asymmetry": 0.17, "isotope": "45Sc", "quadrupole_coupling_size_MHz": 8.64, "highest_NQR_line_MHz": 1.85}, "Sc2": {"Vzz_1e21_V_per_m2": -1.52, "asymmetry": 0.27, "isotope": "45Sc", "quadrupole_coupling_size_MHz": 8.08, "highest_NQR_line_MHz": 1.72}, "In": {"Vzz_1e21_V_per_m2": -1.84, "asymmetry": 0.9, "Vzz_axis": "along c", "isotope": "115In", "quadrupole_coupling_size_MHz": 34.3, "highest_NQR_line_MHz": 5.33}}}, "ground_state": {"method": "r²SCAN", "program": "dft", "energy_above_hull_meV_per_atom": 45, "magnetic_order": "ferromagnetic"}, "notes_on_the_results": {"notes": ["By Löwdin's projections, In's p orbital along the axis of Vzz holds 0.95 electrons, and the two across it 0.96 each on average. These counts move charge from anions to cations, so they compare only between sites with like neighbours, and to about 0.03 electron. In our tests an imbalance of under 0.2 electron followed the gradient poorly.", "At Y1, Y2, Y3, Sc1 and Sc2, a coarser mesh of k-points may change the gradient by up to a quarter, or by 0.04 × 10²¹ V/m² where it is small.", "Where the asymmetry is near 1, Vzz's sign and axis say little."]}, "run_times": {"this_property": ["r²SCAN single point with electric field gradients, 2 runs (8 atoms, spin-polarised): 43 s (900 k-points) and 66 s (1,960 k-points) on 16 vCPUs (AMD EPYC).", "r²SCAN single point (8 atoms, 448 k-points, spin-polarised): 32 s on 16 vCPUs (AMD EPYC).", "Together these used 38 vCPU-minutes."]}}